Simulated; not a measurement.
{"formula": "NaPbScCl6", "space_group": "P-31c", "property": "effective masses", "method": {"name": "r²SCAN+rVV10 without spin–orbit coupling or phonons, as the bare bands' conductivity masses, averaged over each edge's carriers at 300 K", "program": "The DFT code and BoltzTraP2 26.3.1"}, "notes": ["A carrier's mass is the harmonic mean over directions.", "The distance to the next band is the least at one k-point, among the states within 0.1 eV of the edge.", "A density-of-states mass gives the effective density of states at 300 K, and can lie under the conductivity mass where a band isn't parabolic.", "Spin–orbit coupling on its heavy atoms can change the masses markedly.", "Values are capped at 50 mₑ. A heavier mass is only rough, and the interpolation's noise can make it far too light.", "Coordinates of k are in the reciprocal axes of the conventional cell.", "The remaining notes are on the crystal's structure and ground state.", "The gap of a halide in r²SCAN+rVV10 is typically 25 to 35% too narrow, by our tests."], "caution": "Some of these results are doubtful; see the notes after them.", "structure": {"cell": {"a": 6.918, "c": 11.59}, "sites": [["Na", "2b", 0, 0, 0], ["Pb", "2c", "1/3", "2/3", 0.25], ["Sc", "2d", "2/3", "1/3", 0.25], ["Cl", "12i", 0.0429, 0.3679, 0.6259]], "relaxed_in": "r²SCAN+rVV10", "starting_structure": "a calculated one from the Alexandria database"}, "values": {"electron_mass_mₑ": 26, "electron_masses_by_direction_mₑ": {"in the ab plane": 20, "along c": "over 50"}, "electron_density_of_states_mass_mₑ": 21, "effective_density_of_conduction_states_at_300_K_per_cm3": 2.4e+21, "conduction_bottom_at": "near k = (0.33, 0.33, 0.17)", "distance_to_the_next_conduction_band_eV": 0.0, "hole_mass_mₑ": 3.7, "hole_masses_by_direction_mₑ": {"in the ab plane": 2.8, "along c": 8.9}, "hole_density_of_states_mass_mₑ": 9.0, "effective_density_of_valence_states_at_300_K_per_cm3": 6.8e+20, "valence_top_at": "near k = (0.29, −0.15, 0.13)", "distance_to_the_next_valence_band_eV": 0.0}, "ground_state": {"method": "r²SCAN+rVV10", "program": "dft", "energy_above_hull_meV_per_atom": 25, "magnetic_order": "none"}, "notes_on_the_results": {"notes": ["Electrons, whose edge lies at a point near k = (0.33, 0.33, 0.17): 20.4 mₑ in the ab plane and 60 along c, with a harmonic mean of 26.1. Their density-of-states mass, with all bands and valleys, is 21.1 mₑ. At the edge's own wavevector, the next band lies 0.03 eV higher. Among the states within 0.1 eV of the edge, that vertical distance falls to zero."], "on_the_method": {"known_error": "We have no test on bands as narrow as its electrons' and holes', whose masses depend strongly on the functional, and whose real carriers often hop as small polarons."}}, "run_times": {"this_property": ["r²SCAN+rVV10 single point with band energies, 5 runs (18 atoms, 32 k-points): from 7 s (bands at 24 k-points) to 36 s (bands at 320 k-points) on 16 vCPUs (Intel Xeon), summing to 1.8 min.", "r²SCAN+rVV10 single point with band energies (18 atoms, 32 k-points, bands at 2 k-points): 9 s on 4 vCPUs (Intel Xeon).", "BoltzTraP2, band interpolation and Boltzmann transport (18 atoms, 11 bands, 143 irreducible k-points): 4 s on 4 vCPUs (Intel Xeon).", "Together these used 29 vCPU-minutes."]}}